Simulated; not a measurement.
{"formula": "Mg5ZnIn2", "space_group": "P6_3/mmc", "property": "electric field gradients and quadrupole couplings", "method": {"name": "r²SCAN", "program": "dft", "known_error": "In our tests on 74 crystals, 83 quadrupole couplings of various elements lay typically 10% from the measured ones, and within 25% four times in five, though small ones can be far off."}, "notes": ["The gradients are for atoms at rest. Vzz is the tensor's principal value of largest size. A coupling is the size of eQVzz/h, for the isotope's tabulated quadrupole moment Q (Stone, IAEA, INDC(NDS)-0833, 2021). A site's number counts its element's sites in the structure's order.", "Spin–orbit coupling is left out, which can move the gradients at and beside In. In our tests it moved some heavy elements' by next to nothing, and Bi's in Bi₂Se₃ by over half."], "caution": "Some of these results are doubtful; see the notes after them.", "structure": {"cell": {"a": 4.786, "c": 18.462}, "sites": [["Mg", "2c", "1/3", "2/3", 0.25], ["Mg", "4e", 0, 0, 0.1637], ["Mg", "4f", "1/3", "2/3", 0.0533], ["Zn", "2d", "1/3", "2/3", 0.75], ["In", "4f", "1/3", "2/3", 0.6051]], "relaxed_in": "r²SCAN", "starting_structure": "a calculated one from the Alexandria database"}, "values": {"sites": {"Mg1": {"Vzz_1e21_V_per_m2": 1.63, "asymmetry": 0.0, "isotope": "25Mg", "quadrupole_coupling_size_MHz": 7.84, "highest_NQR_line_MHz": 2.35}, "Mg2": {"Vzz_1e21_V_per_m2": null}, "Mg3": {"Vzz_1e21_V_per_m2": 0.07, "asymmetry": 0.0, "isotope": "25Mg", "quadrupole_coupling_size_MHz": 0.315, "highest_NQR_line_MHz": 0.095}, "Zn": {"Vzz_1e21_V_per_m2": -1.91, "asymmetry": 0.0, "isotope": "67Zn", "quadrupole_coupling_size_MHz": 5.63, "highest_NQR_line_MHz": 1.69}, "In": {"Vzz_1e21_V_per_m2": 1.46, "asymmetry": 0.0, "Vzz_axis": "along c (along its bonds to Mg and Zn)", "isotope": "115In", "quadrupole_coupling_size_MHz": 27.3, "highest_NQR_line_MHz": 4.55}}}, "ground_state": {"method": "r²SCAN", "program": "dft", "energy_above_hull_meV_per_atom": 73, "magnetic_order": "none"}, "notes_on_the_results": {"notes": ["In 10²¹ V/m², Vzz comes out as +0.07 (asymmetry 0.00) at Mg2. That isn't given as a value, since it changes much with the k-points.", "By Löwdin's projections, In's p orbital along the axis of Vzz holds 1.24 electrons, and the two across it 1.32 each on average. These counts move charge from anions to cations, so they compare only between sites with like neighbours, and to about 0.03 electron. In our tests an imbalance of under 0.2 electron followed the gradient poorly.", "At Mg1, Mg3 and Zn, a coarser mesh of k-points may change the gradient by up to a quarter, or by 0.04 × 10²¹ V/m² where it is small."]}, "run_times": {"this_property": ["r²SCAN single point with electric field gradients, 2 runs (16 atoms): 6 s (676 k-points) and 7 s (363 k-points) on 16 vCPUs.", "r²SCAN single point (16 atoms, 363 k-points): 14 s on 16 vCPUs (Intel Xeon).", "Together these used 7.2 vCPU-minutes."]}}